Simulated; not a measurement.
{"formula": "ScRh2Sn", "space_group": "Fm-3m", "property": "magnetic ordering temperature, exchange couplings and magnons", "method": {"name": "r²SCAN linear response, with a classical Monte Carlo", "program": "The DFT code and UppASD 6.0.2"}, "notes": ["The spins are turned slightly, with all the electrons free to relax, and the energy is mapped on E = −Σ J e·e over pairs of unit vectors, so a positive J favours parallel spins.", "The Curie–Weiss temperature is much rougher than an ordering temperature, and can have the wrong sign where couplings compete.", "A coupling's neighbours are the number of such pairs that an atom of its first site has, on average.", "The values leave out spin–orbit coupling.", "The remaining notes are on the crystal's structure and ground state.", "The magnetic orders were compared without spin–orbit coupling, which is strong on Rh, and can change which is lowest."], "caution": "Some of these results are doubtful; see the notes after them.", "values": {"curie_temperature_K": 190, "mean_field_temperature_K": 249, "curie_weiss_temperature_K": 249, "model_keeps_the_order": true, "magnon_bandwidth_meV": 669, "mean_spins_with_what_they_induce_μB": {"Rh": 0.37}, "chief_couplings": [{"pair": "Rh–Rh", "distance_Å": 3.2, "neighbours": 6, "J_meV": 10.7}, {"pair": "Rh–Rh", "distance_Å": 4.53, "neighbours": 12, "J_meV": -1.4}, {"pair": "Rh–Rh", "distance_Å": 5.55, "neighbours": 4, "J_meV": 0.33}, {"pair": "Rh–Rh", "distance_Å": 5.55, "neighbours": 4, "J_meV": -0.06}, {"pair": "Rh–Rh", "distance_Å": 6.41, "neighbours": 6, "J_meV": 3.2}, {"pair": "Rh–Rh", "distance_Å": 7.16, "neighbours": 24, "J_meV": -0.36}, {"pair": "Rh–Rh", "distance_Å": 12.81, "neighbours": 6, "J_meV": -0.7}]}, "structure": {"cell": {"a": 6.407}, "sites": [["Sc", "4a", 0, 0, 0], ["Rh", "8c", 0.25, 0.25, 0.25], ["Sn", "4b", 0.5, 0.5, 0.5]], "relaxed_in": "r²SCAN", "starting_structure": "a calculated one from the Open Quantum Materials Database"}, "ground_state": {"method": "r²SCAN", "program": "dft", "energy_above_hull_meV_per_atom": 20, "magnetic_order": "ferromagnetic"}, "notes_on_the_results": {"notes": ["In this calculation it is a metal.", "All of one atom's couplings add up to: Rh +64.4 meV. The model fades them out between 12 and 24 Å, and each sum is of the faded ones, though the chief couplings are given whole.", "In the model this order is stable against every small turn, so no spiral, canting or other order lies lower.", "Moments this small change their size as they turn, which the model leaves out, so the temperatures may be wrong by a factor of two or more. Couplings that oppose this order cancel 37% of those that favour it. The Monte Carlo's figure is sensitive to errors in that share.", "The magnons are from linear spin-wave theory without anisotropy, and the stiffness D of ħω = Dq² is 841 meV Å². That is an exchange stiffness A of 3.8 pJ/m. But the long waves depend too much on distant couplings for that to be given as a value. The higher magnons would be broadened by the electrons' spin flips. The model holds these small moments at a fixed size, so its magnons may be far off.", "The response is on a k-mesh of 1,331 points, with a smearing of 0.1 eV.", "A metal's distant couplings converge slowly. In our test on 142 metals of up to 16 atoms, by the force theorem, a k-mesh 1.5 times as fine, with the couplings faded out by 36 Å, changed the mean-field temperature by a median 1%. It changed those stiffnesses and magnon speeds that we would give as values by a median 3%, and one in ten by over 14%, and it reversed the order's stability against small turns in 9 of the metals.", "The remaining notes are on the crystal's structure and ground state.", "The crystal lies 20 meV per atom above another structure of this formula, one from OQMD in space group I4/mmm.", "DFT often gives a metal weak moments that the real one lacks, so this one's may not be real."]}, "run_times": {"this_property": ["r²SCAN single point (4 atoms, 6×6×6 k-mesh, spin-polarised, light settings): 6 s on 4 vCPUs (Intel Xeon).", "r²SCAN single point with exchange couplings (4 atoms, 11×11×11 k-mesh, spin-polarised): 3.0 min on 4 vCPUs (Intel Xeon).", "UppASD, classical Heisenberg Monte Carlo temperature scan with the model's ground state and spin waves (2 spins and 1,790 couplings per cell, supercells of some thousands of spins): 5.2 min on 4 vCPUs (Intel Xeon).", "Together these used 33 vCPU-minutes."]}}